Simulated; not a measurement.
{"material": "Nb2GaC", "space_group": "P6_3/mmc (194)", "method": "Plane-wave PAW DFT in our DFT code, on a perfect, fully ordered crystal, which may really be disordered, or stable only at another pressure or temperature. The main method, r²SCAN, relaxed it at 0 K within its space group, and searched its primitive cell for a lower electronic or magnetic state. Its Fermi surface is in r²SCAN, PBEsol, LAK (the meta-GGA of Lebeda, Aschebrock and Kümmel), HSE06 and r²SCAN with spin–orbit coupling, all from that structure and any moments, with no further search. Spin–orbit coupling is left out unless it's named. The interpolated bands were cut into sheets at a row of energies, for a thermal mean at 295 K, and Chambers's formula was summed over the electrons' semiclassical orbits on them, without magnetic breakdown. Except in any section on phonons, the scattering isn't calculated. Every state is assumed to have either the same mean free path λ or the same relaxation time, whose size then cancels from the weak-field Hall coefficient.", "definitions": "The Hall tensor R is that of E = (R B) × J, and is negative for electrons. Its mean is a third of its trace. The Hall density is 1/|eR|, from that mean, and counts the carriers only for a single round pocket. ρλ is the resistivity times an equal path, and its mean is that of the mean conductivity. The Hall mobility is the size of the mean R over the mean resistivity, so in an anisotropic metal it mixes directions. It's left out where the anisotropy is extreme, or puts it above the mobility for every choice of axes. The ballistic conductance is per area of the named plane. x lies along a, y in the plane of a and b, and z at right angles to both.", "tests": "Our tests, as shares of a Hall tensor's largest component (or of 0.5e-10 m³/C, if that is more), for assumed scattering: in the main method, finer meshes and sheets moved about 4,000 metals' tensors at 0 K by a median 0.3%, about one in 100 by over 10%, and the worst by 56%. Our own sum over the triangles stands in for the orbits where the usual sheets failed, where ρλ differs over tenfold between directions, or where the tensors at 0 and 295 K lie very far apart. In PBEsol, VASP with BoltzTraP2 repeated 131 cells of up to 8 atoms within a median 2.5% for equal paths and 5% for equal times, though a tenth were over about 20% off, and the worst 73%. The finer settings moved the mean transverse magnetoresistance at 100 T nm by a median 0.3% of itself and up to 20%, where it's over 0.001%. HSE06's k-mesh is twice as coarse as the others', and neither it nor the phonons' meshes were tested.", "lab_check": "Our Hall coefficients missed their lab check, which was fixed beforehand for equal paths. In 15 nonmagnetic compounds at room temperature, two of them silicides and none an aluminide, the main method's differed from the measured ones by a median 59%, with one sign wrong, and 5 of 14 elements' signs were wrong too. For equal times the compounds' differed by 57%, with no sign wrong. With the phonons' own scattering they differed by 39%, with no sign wrong, in the 14 that gave a value. Most of the measurements are of films or were read off figures, and three doubtful ones were left out. Other studies of three of our worst misses, which we looked for only afterwards, differ from those used by up to tenfold and lie nearer to ours, so these figures may overstate our errors up to twofold.", "series": ["Crystals in P6_3/mmc with 2 C, 2 Ga and 4 X in the primitive cell: Hall coefficients", "Crystals in P6_3/mmc with 2 C, 4 Nb and 2 X in the primitive cell: Hall coefficients"], "doubts": ["Some of these results are doubtful; see the notes after them."], "with_the_phonons'_scattering": {"method": "The linearised Boltzmann equation was solved at 295 K, at each functional's own 0 K lattice and without spin–orbit coupling, with harmonic phonons and their couplings from density-functional perturbation theory. It leaves out thermal expansion, anharmonicity, defects and all other scattering. The mean free path is ρλ over the resistivity, averaged over three axes.", "by_method": {"r²SCAN": {"Hall_coefficient_1e-10_m3_C": {"field along a": -3.49, "field along c": 0.069, "mean": -2.3}, "resistivity_uohm_cm": {"along a": 18.6, "along c": 51.4, "mean": 23.7}, "mean_free_path_nm": 5.44, "Hall_mobility_cm2_V_s": 9.7, "cell_lengths_A": [3.139, 3.139, 13.553]}}, "the_resistivity's_lab_check": "This method missed its lab check. At room temperature the main method differed from the measured phonon-limited resistivities of 10 compounds by a factor of 1.6 on average (7 too low). Studies of one compound can differ by 70%. It differed from 16 less certain values, most of which include defects' resistance, by a factor of 1.9 on average (15 too low)."}, "Hall_coefficient_at_295_K_for_assumed_scattering_1e-10_m3_C": {"r²SCAN": {"equal_mean_free_paths": {"field along a": -1.18, "field along c": 1.01, "mean": -0.446}, "equal_relaxation_times": {"field along a": -3.79, "field along c": -0.078, "mean": -2.56}}, "PBEsol": {"equal_mean_free_paths": {"field along a": -1.52, "field along c": 1.01, "mean": -0.677}, "equal_relaxation_times": {"field along a": -3.89, "field along c": -0.055, "mean": -2.61}}, "LAK": {"equal_mean_free_paths": {"field along a": -1.06, "field along c": 0.974, "mean": -0.382}, "equal_relaxation_times": {"field along a": -3.84, "field along c": -0.07, "mean": -2.59}}, "HSE06": {"equal_mean_free_paths": {"field along a": -1.21, "field along c": 1.25, "mean": -0.392}, "equal_relaxation_times": {"field along a": -3.88, "field along c": 0.161, "mean": -2.53}}, "r²SCAN with spin–orbit coupling": {"equal_mean_free_paths": {"field along a": -0.959, "field along c": 1.25, "mean": -0.221}, "equal_relaxation_times": {"field along a": -3.67, "field along c": 0.078, "mean": -2.42}}}, "its_mean_for_equal_paths": {"sign": "All 5 methods with a value have it negative, though they share that assumption.", "range_across_methods_1e-10_m3_C": 0.456, "as_percent_of_their_mean_size": 110.0}, "from_that_mean": {"r²SCAN": {"sign": "as of electrons", "Hall_density_1e22_per_cm3": 14.0, "Hall_density_per_atom": 2.02, "Hall_mobility_for_each_nm_of_path_cm2_V_s": 0.337}, "PBEsol": {"sign": "as of electrons", "Hall_density_1e22_per_cm3": 9.22, "Hall_density_per_atom": 1.33, "Hall_mobility_for_each_nm_of_path_cm2_V_s": 0.511}, "LAK": {"sign": "as of electrons", "Hall_density_1e22_per_cm3": 16.3, "Hall_density_per_atom": 2.36, "Hall_mobility_for_each_nm_of_path_cm2_V_s": 0.286}, "HSE06": {"sign": "as of electrons", "Hall_density_1e22_per_cm3": 15.9, "Hall_density_per_atom": 2.3, "Hall_mobility_for_each_nm_of_path_cm2_V_s": 0.288}, "r²SCAN with spin–orbit coupling": {"sign": "as of electrons", "Hall_density_1e22_per_cm3": 28.2, "Hall_density_per_atom": 4.08, "Hall_mobility_for_each_nm_of_path_cm2_V_s": 0.165}}, "by_band_in_r²SCAN_for_equal_paths": {"about": "The bands near the Fermi level, upwards in energy, but for those with next to no part. Two that a screw axis sticks together on a face of the zone count as one.", "bands": [{"percent_of_the_conductivity": 99.4, "part_of_the_mean_Hall_coefficient_1e-10_m3_C": -0.06}, {"percent_of_the_conductivity": 0.6, "part_of_the_mean_Hall_coefficient_1e-10_m3_C": -0.387}]}, "magnetoresistance": {"about": "The rise of the resistivity in a field, in % and to no finer than 0.001, for equal paths. It depends only on the field times the path. A mean is over fields and currents along x, y and z. These values have no lab check.", "transverse_mean": {"r²SCAN": {"100 T nm": 1.0, "1000 T nm": 26.0}, "PBEsol": {"100 T nm": 1.0, "1000 T nm": 25.0}, "LAK": {"100 T nm": 0.93, "1000 T nm": 27.0}, "HSE06": {"100 T nm": 0.97, "1000 T nm": 26.0}, "r²SCAN with spin–orbit coupling": {"100 T nm": 1.3, "1000 T nm": 40.0}}, "longitudinal_mean": {"r²SCAN": {"100 T nm": 0.53, "1000 T nm": 12.0}, "PBEsol": {"100 T nm": 0.54, "1000 T nm": 12.0}, "LAK": {"100 T nm": 0.51, "1000 T nm": 12.0}, "HSE06": {"100 T nm": 0.51, "1000 T nm": 12.0}, "r²SCAN with spin–orbit coupling": {"100 T nm": 0.42, "1000 T nm": 10.0}}, "in_r²SCAN_at_100_T_nm": {"field along x": {"current along x": 0.39, "current along y": 0.57, "current along z": 1.4}, "field along y": {"current along x": 0.58, "current along y": 0.38, "current along z": 1.4}, "field along z": {"current along x": 1.0, "current along y": 1.0, "current along z": 0.81}}}, "Fermi_surface": {"r²SCAN": {"rho_lambda_1e-16_ohm_m2": {"along a": 10.8, "along c": 24.6, "mean": 13.3}, "mean_speed_1e5_m_s": 5.68, "ballistic_conductance_1e15_S_m2": {"(0001)": 0.366, "(10-10)": 0.637, "(11-20)": 0.636, "(10-11)": 0.633}}, "PBEsol": {"rho_lambda_1e-16_ohm_m2": {"along a": 11.0, "along c": 22.1, "mean": 13.2}, "mean_speed_1e5_m_s": 5.35, "ballistic_conductance_1e15_S_m2": {"(0001)": 0.385, "(10-10)": 0.626, "(11-20)": 0.625, "(10-11)": 0.624}}, "LAK": {"rho_lambda_1e-16_ohm_m2": {"along a": 10.6, "along c": 28.7, "mean": 13.4}, "mean_speed_1e5_m_s": 5.85, "ballistic_conductance_1e15_S_m2": {"(0001)": 0.338, "(10-10)": 0.644, "(11-20)": 0.645, "(10-11)": 0.638}}, "HSE06": {"rho_lambda_1e-16_ohm_m2": {"along a": 10.9, "along c": 27.3, "mean": 13.6}, "mean_speed_1e5_m_s": 6.61, "ballistic_conductance_1e15_S_m2": {"(0001)": 0.342, "(10-10)": 0.629, "(11-20)": 0.627, "(10-11)": 0.624}}, "r²SCAN with spin–orbit coupling": {"rho_lambda_1e-16_ohm_m2": {"along a": 10.8, "along c": 25.6, "mean": 13.4}, "mean_speed_1e5_m_s": 5.63, "ballistic_conductance_1e15_S_m2": {"(0001)": 0.352, "(10-10)": 0.633, "(11-20)": 0.632, "(10-11)": 0.629}}}, "at_0_K": {"Hall_coefficient_1e-10_m3_C": {"r²SCAN": {"equal_mean_free_paths": {"field along a": -0.803, "field along c": 1.15, "mean": -0.152}, "equal_relaxation_times": {"field along a": -3.71, "field along c": -0.038, "mean": -2.49}}}, "largest_change_of_a_component_with_finer_meshes_and_sheets_in_r²SCAN": {"equal_mean_free_paths": {"1e-10_m3_C": 0.001, "percent_of_the_largest_component": 0.1}, "equal_relaxation_times": {"1e-10_m3_C": 0.004, "percent_of_the_largest_component": 0.1}}}, "copper_calculated_likewise": {"Hall_coefficient_at_295_K_1e-10_m3_C": {"with_the_phonons'_scattering": {"r²SCAN": -0.399, "PBEsol": -0.389, "RPBE": -0.477}, "equal_mean_free_paths": {"r²SCAN": -0.357, "PBEsol": -0.358, "LAK": -0.35, "HSE06": -0.375}, "equal_relaxation_times": {"r²SCAN": -0.452, "PBEsol": -0.453, "LAK": -0.444, "HSE06": -0.472}}, "transverse_magnetoresistance_at_100_T_nm_percent": {"r²SCAN": 0.027, "PBEsol": 0.027, "LAK": 0.027, "HSE06": 0.028}}, "structure_in_r²SCAN": {"conventional_cell": {"lengths_A": [3.1388, 3.1388, 13.553], "angles_deg": [90.0, 90.0, 120.0]}, "primitive_vectors_A": [[3.1388, 0.0, 0.0], [-1.5694, 2.7182, 0.0], [0.0, 0.0, 13.553]], "fractional_sites": [["Nb", 0.3333, 0.6667, 0.59], ["Nb", 0.6667, 0.3333, 0.09], ["Nb", 0.6667, 0.3333, 0.41], ["Nb", 0.3333, 0.6667, 0.91], ["Ga", 0.3333, 0.6667, 0.25], ["Ga", 0.6667, 0.3333, 0.75], ["C", 0.0, 0.0, 0.0], ["C", 0.0, 0.0, 0.5]]}, "notes_on_the_results": {"doubts": ["In HSE06 the program warned of a possible lower state, with a gap or unpaired spins, though true metals can get that warning too. None was searched for.", "For a field along at least one axis, the Hall coefficient's sign depends on the scattering.", "In r²SCAN its ρλ differs 2.3-fold between directions, so a polycrystal's Hall coefficient can lie far from this mean."]}, "run_times": ["r²SCAN relaxation of the crystal, with a search for lower electronic states, in our DFT code (8 atoms): 91 s on 32 vCPUs (AMD EPYC 9755).", "r²SCAN Fermi sheets at 295 K, with their orbits in a magnetic field, in our DFT code (8 atoms): 487 s on 16 vCPUs (AMD EPYC 9755).", "r²SCAN Fermi sheets at 0 K, with their orbits in a magnetic field, in our DFT code, 2 runs (8 atoms): 48 to 62 s each on 16 vCPUs (Intel Xeon).", "PBEsol Fermi sheets at 295 K, with their orbits in a magnetic field, in our DFT code (8 atoms): 121 s on 16 vCPUs (AMD EPYC).", "LAK Fermi sheets at 295 K, with their orbits in a magnetic field, in our DFT code (8 atoms): 152 s on 16 vCPUs (Intel Xeon).", "HSE06 Fermi sheets at 295 K, with their orbits in a magnetic field, in our DFT code (8 atoms): 157 s on 16 vCPUs (AMD EPYC).", "r²SCAN with spin–orbit coupling Fermi sheets at 295 K, with their orbits in a magnetic field, in our DFT code (8 atoms): 215 s on 16 vCPUs (Intel Xeon).", "r²SCAN phonons and their Hall coefficient, in our DFT code (8 atoms): 775 s on 32 vCPUs (AMD EPYC)."]}